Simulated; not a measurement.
{"title": "The residual resistivity of Al3Sc (L12) with H between the sites (begun at the place that a learned potential chose), 5.8 for each 100 of all its sites", "composition, at.%": {"Sc": 23.6, "Al": 70.9, "H": 5.5}, "the perfect crystal": "Al3Sc (L12), Pm-3m (221)", "series": ["The residual resistivity of Al3Sc (L12) with H between the sites (begun at the place that a learned potential chose)", "The residual resistivity of Al3Sc (L12) with defects, about 6 for each 100 of all the crystal's sites", "The residual resistivity of conductors with H between the sites, about 6 for each 100 of all the crystal's sites"], "method": "The Kubo–Greenwood formula, summed by our own script on the levels and velocities of plane-wave PAW DFT in VASP 6.6.1, in r²SCAN, PBEsol and LDA, all on structures that PBEsol relaxed at 400 eV on 2×2×2 k-points. Each method has one self-consistent run on each cell, on 8 other inequivalent k-points, at 400 eV, with a Gaussian smearing of 0.1 eV and the PBE PAW datasets H, Al and Sc_sv. The runs have no spin, and no moments were tried. A periodic cell conducts perfectly by itself, so each one's conductivity, as a mean over directions, was summed with an added scattering rate η of 0.1 to 0.5 eV (a Lorentzian's half width), and fitted to 1/(ρ + aη) + cη. The result is the cells' mean ρ, and the extrapolation is our own. The atoms are at rest, so it leaves out phonons, as well as grain boundaries, surfaces, spin–orbit coupling and localisation beyond the cell.", "structures found by": "Three supercells of different shapes each had 52 Sc and 156 Al sites. In each, 12 H atoms were put at random, but at least 2.1 Å apart, on images of one place. That place is the lowest that the learned potential PET-MAD found for a lone one, by relaxing it from 5 holes and points between neighbours. Each cell was shaken and relaxed on PET-MAD, and PBEsol then relaxed its atoms and its cell. The disorder is frozen in, and wasn't annealed. We didn't calculate whether the crystal would hold so much, or would hold it in this form, so a real film may instead have other defects, clusters or a second phase.", "our tests": "We compared about 680 of our results with about 3 defects for each 100 sites, in PBEsol, with the dilute limit by another method and program, which they needn't match exactly. In hosts with ample carriers, about 530 defects with no spin gave a median of 0.99 times that limit, with four fifths between 0.78 and 1.22 times, and all between 0.3 and 2.5. Another 70 weak scatterers, whose limit is under 5 µΩ·cm, gave 0.8 to 2.3 times, and 34 that were run with spin 0.2 to 1.9. In semimetals and other hosts with few carriers, 46 gave 0.1 to 3.3 times. That leaves out the cases that we call unresolved and ten whose guests lay in another place, and no larger amount was compared. The functionals share these errors, so their spread is no bound on them.", "lab check": "This method narrowly passed its lab check on crystals. r²SCAN (or PBEsol, for three with moments) was off by a factor of 1.32 on average, where our limit for passing is 1.35, against the measured residual resistivities of 21 crystals with 2 to 26% of vacancies or solutes. It gave 0.6 to 1.3 times the measured value, but 3.5 times for one nitride whose perfect crystal is unstable. It put in the right order all ten pairs that differ only in amount, and whose measured values differ by over 20%. None had interstitials or exchanged atoms, and none was of NiAl, TiN, Ru, Mo, Rh or Ir.", "results": {"r²SCAN": {"the residual resistivity, in µΩ·cm": 22.4, "the same from each cell alone, µΩ·cm": [23.7, 21.7, 21.7], "the same from η of 0.2 to 0.6 eV, µΩ·cm": 24.8, "the same for the perfect crystal, which should give zero, µΩ·cm": 0.2, "states at the Fermi level, per eV and atom": 0.3, "the perfect crystal's states there": 0.29}, "PBEsol": {"the residual resistivity, in µΩ·cm": 20.8, "the same from each cell alone, µΩ·cm": [22.1, 20.3, 19.9], "the same from η of 0.2 to 0.6 eV, µΩ·cm": 23.2, "the same for the perfect crystal, which should give zero, µΩ·cm": 0.3, "states at the Fermi level, per eV and atom": 0.34, "the perfect crystal's states there": 0.31}, "LDA": {"the residual resistivity, in µΩ·cm": 20.4, "the same from each cell alone, µΩ·cm": [21.7, 20.0, 19.4], "the same from η of 0.2 to 0.6 eV, µΩ·cm": 22.8, "the same for the perfect crystal, which should give zero, µΩ·cm": 0.3, "states at the Fermi level, per eV and atom": 0.34, "the perfect crystal's states there": 0.31}}, "the methods' range, as % of their mean": 9, "the resistivity over the number of defects for each 100 of all the sites, µΩ·cm": {"r²SCAN": 3.9, "PBEsol": 3.6, "LDA": 3.5}, "each element's rough share of the states at the Fermi level within the atoms' spheres, in r²SCAN, %": {"Sc": 68, "Al": 32, "H": 1}, "cells with as many guests that began elsewhere (each has its own random arrangements)": {"begun at the place that a DFT search chose": {"r²SCAN": {"their mean energy over these cells', eV for each guest": 0.02, "the residual resistivity, in µΩ·cm": 10.4}, "PBEsol": {"their mean energy over these cells', eV for each guest": -0.04, "the residual resistivity, in µΩ·cm": 10.1}, "LDA": {"their mean energy over these cells', eV for each guest": -0.05, "the residual resistivity, in µΩ·cm": 10}}}, "the relaxed cells, in PBEsol": {"density, g/cm³": 3.06, "the perfect crystal's density, g/cm³": 3.09, "swelling over the perfect crystal with as many sites, % by volume (unsure by 0.5 points or more)": 1.1, "a guest's mean number of host atoms within 1.25 times its distance from the second nearest": {"Al": 3.0, "Sc": 1.0}, "the largest principal strain of any cell against the perfect crystal, at equal volumes, % (unsure by up to 2 points)": 0.4, "rms move of the atoms from their sites, Å": 0.06, "shortest and typical distance from an atom of the first element to the nearest of the second, Å": {"H–H": [2.27, 3.64], "H–Sc": [1.89, 1.92], "H–Al": [1.8, 1.84], "Sc–Sc": [4.02, 4.07], "Sc–Al": [2.75, 2.86], "Al–Al": [2.73, 2.83]}}, "the first cell": {"vectors, Å": [[0.011, 8.199, -12.292], [0.039, 12.275, 8.18], [16.339, 0.043, 0.014]], "atoms, Å": [["H", 9.34, 11.19, 7.06], ["H", 13.4, 7.1, -3.07], ["H", 9.33, 11.15, 2.98], ["H", 11.03, 5.18, -1.06], ["H", 13.43, 9.38, -11.14], ["H", 1.18, 11.16, 7.05], ["H", 9.32, 7.09, -5.22], ["H", 15.2, 5.26, 1.13], ["H", 7.07, 13.43, -2.98], ["H", 7.06, 15.25, -7.05], ["H", 15.24, 9.33, 2.96], ["H", 15.3, 9.47, -1.06], ["Al", 0.02, 10.24, -10.25], ["Al", 2.07, 8.21, -10.24], ["Al", 2.06, 2.07, 0.0], ["Al", 16.34, 6.21, -2.07], ["Al", 2.05, 4.11, -2.06], ["Al", 2.07, 6.15, -4.11], ["Al", 0.13, 6.18, 2.08], ["Al", 2.05, 4.09, 2.04], ["Al", 2.05, 6.15, -0.02], ["Al", 0.03, 10.24, -6.16], ["Al", 2.08, 8.2, -6.17], ["Al", 2.06, 10.25, -8.21], ["Al", 0.18, 10.3, -2.12], ["Al", 2.08, 8.19, -2.07], ["Al", 2.1, 10.25, -4.15], ["Al", 0.15, 10.31, 2.0], ["Al", 2.07, 8.22, 2.03], ["Al", 2.09, 10.26, -0.04], ["Al", 16.26, 10.23, 6.11], ["Al", 2.06, 16.41, -6.15], ["Al", 2.06, 10.26, 4.11], ["Al", 16.37, 14.38, -6.14], ["Al", 2.07, 12.29, -6.16], ["Al", 2.07, 14.35, -8.19], ["Al", 0.04, 14.33, -2.06], ["Al", 2.1, 12.33, -2.07], ["Al", 2.08, 14.34, -4.12], ["Al", 0.06, 14.34, 2.03], ["Al", 2.1, 12.32, 2.03], ["Al", 2.1, 14.34, -0.02], ["Al", 0.03, 2.08, -2.07], ["Al", 2.13, 12.42, 6.09], ["Al", 2.1, 14.37, 4.05], ["Al", 0.07, 18.4, -2.06], ["Al", 2.1, 16.35, -2.05], ["Al", 2.14, 18.39, -3.99], ["Al", 0.06, 6.14, -6.18], ["Al", 2.11, 16.39, 2.02], ["Al", 2.07, 6.15, -8.22], ["Al", 4.09, 10.26, -10.25], ["Al", 6.14, 8.22, -10.24], ["Al", 6.12, 2.06, 0.0], ["Al", 4.1, 6.15, -2.06], ["Al", 6.13, 4.12, -2.05], ["Al", 6.14, 6.15, -4.1], ["Al", 4.06, 6.15, 2.02], ["Al", 6.12, 4.08, 2.03], ["Al", 6.12, 6.15, 0.0], ["Al", 4.12, 10.25, -6.16], ["Al", 6.14, 8.21, -6.15], ["Al", 6.14, 10.25, -8.19], ["Al", 4.08, 10.23, -2.07], ["Al", 6.14, 8.2, -2.05], ["Al", 6.15, 10.25, -4.11], ["Al", 4.1, 10.25, 2.03], ["Al", 6.1, 8.18, 2.04], ["Al", 6.13, 10.22, -0.01], ["Al", 4.07, 10.27, 6.15], ["Al", 6.08, 16.51, -6.13], ["Al", 6.11, 10.24, 4.07], ["Al", 4.1, 14.36, -6.18], ["Al", 6.15, 12.31, -6.16], ["Al", 6.07, 6.11, 3.99], ["Al", 4.16, 14.33, -2.08], ["Al", 6.12, 12.18, -2.02], ["Al", 6.12, 14.4, -4.24], ["Al", 4.13, 14.34, 2.02], ["Al", 6.15, 12.3, 2.03], ["Al", 6.17, 14.34, -0.04], ["Al", 4.11, 2.08, -2.06], ["Al", 6.15, 12.28, 6.13], ["Al", 6.16, 14.34, 4.08], ["Al", 4.16, 18.43, -2.05], ["Al", 6.18, 16.37, -2.06], ["Al", 6.17, 18.45, -4.08], ["Al", 4.11, 6.15, -6.16], ["Al", 6.16, 16.36, 2.03], ["Al", 6.12, 6.16, -8.21], ["Al", 8.19, 10.26, -10.24], ["Al", 10.23, 8.21, -10.22], ["Al", 10.2, 2.07, 0.02], ["Al", 8.19, 6.14, -2.03], ["Al", 10.16, 3.94, -2.09], ["Al", 10.26, 6.1, -3.97], ["Al", 8.13, 6.15, 2.07], ["Al", 10.18, 4.13, 2.07], ["Al", 10.16, 6.22, 0.15], ["Al", 8.17, 10.26, -6.14], ["Al", 10.26, 8.34, -6.18], ["Al", 10.21, 10.29, -8.18], ["Al", 8.2, 10.24, -2.04], ["Al", 10.23, 8.2, -2.03], ["Al", 10.24, 10.27, -4.07], ["Al", 8.07, 10.2, 2.01], ["Al", 10.2, 8.25, 2.1], ["Al", 10.22, 10.26, 0.03], ["Al", 8.08, 10.21, 6.11], ["Al", 10.25, 16.4, -6.1], ["Al", 10.27, 10.23, 4.27], ["Al", 8.33, 14.3, -6.08], ["Al", 10.25, 12.28, -6.13], ["Al", 10.23, 14.35, -8.19], ["Al", 8.32, 14.39, -2.0], ["Al", 10.25, 12.3, -2.03], ["Al", 10.27, 14.35, -4.06], ["Al", 8.2, 14.34, 2.03], ["Al", 10.29, 12.4, 2.0], ["Al", 10.27, 14.37, 0.01], ["Al", 8.13, 2.04, -2.05], ["Al", 10.3, 12.44, 6.11], ["Al", 10.25, 14.34, 4.03], ["Al", 8.21, 18.44, -2.05], ["Al", 10.28, 16.41, -2.02], ["Al", 10.31, 18.42, -3.98], ["Al", 8.06, 6.12, -6.19], ["Al", 10.21, 4.15, -6.14], ["Al", 10.21, 6.18, -8.17], ["Al", 12.13, 10.3, -10.18], ["Al", 14.37, 8.12, -10.17], ["Al", 14.35, 2.15, -0.12], ["Al", 12.23, 6.17, -2.04], ["Al", 14.29, 4.19, -2.08], ["Al", 14.37, 6.14, -4.25], ["Al", 12.26, 6.15, 2.07], ["Al", 14.26, 4.0, 2.1], ["Al", 14.25, 6.24, -0.14], ["Al", 12.31, 10.29, -6.13], ["Al", 14.33, 8.24, -6.14], ["Al", 14.32, 10.26, -8.18], ["Al", 12.3, 10.27, -2.02], ["Al", 14.33, 8.29, -2.06], ["Al", 14.35, 10.28, -4.08], ["Al", 12.24, 10.27, 2.11], ["Al", 14.27, 8.08, 2.02], ["Al", 14.28, 10.32, 0.19], ["Al", 12.29, 10.27, 6.2], ["Al", 14.31, 16.39, -6.14], ["Al", 14.26, 10.31, 4.18], ["Al", 12.28, 14.35, -6.13], ["Al", 14.33, 12.33, -6.14], ["Al", 14.32, 14.36, -8.2], ["Al", 12.3, 14.35, -2.03], ["Al", 14.35, 12.29, -2.03], ["Al", 14.33, 14.36, -4.08], ["Al", 12.32, 14.37, 2.04], ["Al", 14.35, 12.34, 2.08], ["Al", 14.35, 14.36, -0.01], ["Al", 12.29, 2.1, -2.04], ["Al", 14.35, 12.34, 6.16], ["Al", 14.35, 14.38, 4.11], ["Al", 12.33, 18.46, -2.01], ["Al", 14.35, 16.42, -2.04], ["Al", 14.36, 18.46, -4.09], ["Al", 12.24, 6.18, -6.13], ["Al", 14.36, 16.38, 2.02], ["Al", 14.32, 6.17, -8.15], ["Sc", 0.08, 12.26, 8.16], ["Sc", 0.02, 4.11, -4.12], ["Sc", 16.32, 4.18, 0.01], ["Sc", 0.03, 8.19, -8.21], ["Sc", 0.06, 8.2, -4.14], ["Sc", 0.03, 8.23, -0.04], ["Sc", 16.34, 8.25, 4.08], ["Sc", 16.36, 12.32, -8.18], ["Sc", 0.04, 12.29, -4.11], ["Sc", 0.05, 12.31, -0.01], ["Sc", 0.04, 12.31, 4.08], ["Sc", 16.37, 16.4, -4.09], ["Sc", 0.06, 16.36, -0.02], ["Sc", 4.1, 0.02, 0.01], ["Sc", 4.1, 4.12, -4.1], ["Sc", 4.09, 4.1, -0.01], ["Sc", 4.11, 8.21, -8.2], ["Sc", 4.11, 8.2, -4.11], ["Sc", 4.09, 8.19, -0.02], ["Sc", 4.06, 8.21, 4.08], ["Sc", 4.1, 12.29, -8.21], ["Sc", 4.11, 12.3, -4.13], ["Sc", 4.13, 12.29, -0.02], ["Sc", 4.11, 12.3, 4.08], ["Sc", 4.12, 16.4, -4.11], ["Sc", 4.14, 16.38, -0.02], ["Sc", 8.23, 20.48, -4.12], ["Sc", 8.16, 4.09, -4.09], ["Sc", 8.15, 4.1, 0.01], ["Sc", 8.18, 8.22, -8.2], ["Sc", 8.21, 8.18, -4.1], ["Sc", 8.17, 8.2, 0.01], ["Sc", 8.15, 8.17, 4.14], ["Sc", 8.18, 12.3, -8.19], ["Sc", 8.18, 12.32, -4.07], ["Sc", 8.2, 12.29, -0.01], ["Sc", 8.21, 12.27, 4.05], ["Sc", 8.22, 16.4, -4.08], ["Sc", 8.21, 16.4, -0.01], ["Sc", 12.31, 8.27, -12.24], ["Sc", 12.26, 4.11, -4.11], ["Sc", 12.21, 4.13, 0.0], ["Sc", 12.26, 8.23, -8.16], ["Sc", 12.29, 8.23, -4.1], ["Sc", 12.25, 8.24, 0.05], ["Sc", 12.24, 8.2, 4.12], ["Sc", 12.28, 12.32, -8.19], ["Sc", 12.3, 12.3, -4.07], ["Sc", 12.3, 12.3, 0.02], ["Sc", 12.31, 12.33, 4.12], ["Sc", 12.3, 16.41, -4.07], ["Sc", 12.31, 16.42, 0.01]]}, "run_times": ["relaxations with the learned potential PET-MAD, and not DFT, 5 runs (57 to 220 atoms): 27 to 47 s each on 4 vCPUs (AMD EPYC).", "PBEsol relaxation, in VASP, 4 runs (208 to 220 atoms): 578 to 1,488 s each on 32 vCPUs (AMD EPYC, Intel Xeon).", "r²SCAN single point with optical matrix elements, in VASP, 6 runs (208 to 220 atoms): 1,644 to 3,322 s each on 32 vCPUs (AMD EPYC).", "PBEsol single point with optical matrix elements, in VASP, 6 runs (208 to 220 atoms): 1,026 to 2,054 s each on 32 vCPUs (AMD EPYC, Intel Xeon).", "LDA single point with optical matrix elements, in VASP, 6 runs (208 to 220 atoms): 1,135 to 2,238 s each on 32 vCPUs (AMD EPYC, Intel Xeon)."]}